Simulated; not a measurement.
{"formula": "NbN", "space_group": "P6_3/mmc", "property": "Seebeck coefficient against doping and temperature", "of": {"carriers": "electrons"}, "method": {"name": "Boltzmann equation at a constant relaxation time, on r²SCAN's bands with spin–orbit coupling", "program": "The DFT code and BoltzTraP2 26.3.1", "known_error": "In our tests on six undoped semimetals at 300 K, it had the wrong sign in four, and missed the measured coefficients by 9 to 177 μV/K. In later tests with the DFT code on ScAs and WSi₂, whose bands overlap by over 1 eV, it had the right signs, and missed their small coefficients by up to 7 μV/K. Our only test on a doped crystal whose bands overlap by over 0.1 eV in r²SCAN was Cu₃SbSe₄, which is really a semiconductor, and there it missed measured coefficients by up to 340 μV/K."}, "notes": ["Each mass is that of one parabolic band with as many electrons and the same conductivity or Seebeck coefficient. Those are of the electrons alone, and count the undoped crystal's own among them.", "The values without an axis are for grains of all orientations side by side.", "While one sign of carrier conducts, the coefficient depends on how the relaxation time changes with energy, and not on its length. The second set of values has scattering in proportion to the density of states, which in doped crystals missed measurements by more, nearly always falling short, and sometimes had the wrong sign. Among undoped semimetals it had the measured sign in CoSi, NbP, NbAs, TaAs and ScAs, but on r²SCAN's bands not in Fe₂VAl.", "Doping only moves the Fermi level in the static crystal's bands, which is crude at 10²¹ per cm³. Phonon drag and polarons are left out, and whether the crystal can be so doped or so heated isn't calculated.", "The remaining notes are on the crystal's structure and ground state.", "A real form can lie above another if it is made at high pressure or temperature. DFT can also misrank two forms, as r²SCAN puts rutile above anatase, and hcp Co above bcc."], "caution": "Some of these results are doubtful; see the notes after them.", "structure": {"cell": {"a": 2.97, "c": 5.58}, "sites": [["Nb", "2c", "1/3", "2/3", 0.25], ["N", "2a", 0, 0, 0]], "relaxed_in": "r²SCAN", "starting_structure": "a measured one from the Crystallography Open Database"}, "values": {"net_doping_per_cm3": [1e+18, 1e+19, 1e+20, 1e+21], "seebeck_coefficient_microvolt_per_K": {"300 K": [6, 6, 6, 5], "600 K": [12, 12, 12, 10], "900 K": [17, 17, 17, 14]}, "seebeck_coefficient_with_scattering_by_density_of_states_microvolt_per_K": {"300 K": [-5, -5, -5, -5], "600 K": [-11, -11, -11, -10], "900 K": [-16, -16, -16, -17]}, "seebeck_coefficient_by_axis_microvolt_per_K": {"a": {"300 K": [3, 3, 2, 1], "600 K": [5, 5, 5, 3], "900 K": [7, 7, 6, 3]}, "c": {"300 K": [11, 11, 11, 11], "600 K": [22, 22, 22, 22], "900 K": [33, 33, 33, 32]}}, "conductivity_over_relaxation_time_1e18_per_ohm_m_s": {"300 K": [200, 200, 200, 190], "600 K": [200, 200, 200, 190], "900 K": [200, 200, 200, 190]}, "conductivity_over_relaxation_time_by_axis_1e18_per_ohm_m_s": {"a": {"300 K": [170, 170, 170, 170], "600 K": [170, 170, 170, 170], "900 K": [180, 180, 180, 170]}, "c": {"300 K": [240, 240, 240, 220], "600 K": [240, 240, 240, 220], "900 K": [240, 240, 240, 220]}}, "undoped_seebeck_coefficient_microvolt_per_K": {"300 K": 6, "600 K": 12, "900 K": 17}, "undoped_seebeck_coefficient_with_scattering_by_density_of_states_microvolt_per_K": {"300 K": -5, "600 K": -11, "900 K": -16}, "undoped_seebeck_coefficient_by_axis_microvolt_per_K": {"a": {"300 K": 3, "600 K": 5, "900 K": 7}, "c": {"300 K": 11, "600 K": 22, "900 K": 33}}, "undoped_conductivity_over_relaxation_time_1e18_per_ohm_m_s": {"300 K": 200, "600 K": 200, "900 K": 200}, "undoped_conductivity_over_relaxation_time_by_axis_1e18_per_ohm_m_s": {"a": {"300 K": 170, "600 K": 170, "900 K": 180}, "c": {"300 K": 240, "600 K": 240, "900 K": 240}}, "undoped_carriers_of_each_sign_per_cm3": {"300 K": 2.8e+21, "600 K": 2.8e+21, "900 K": 2.9e+21}, "fermi_level_above_the_conduction_band_bottom_eV": {"300 K": [0.92, 0.92, 0.93, 0.99], "600 K": [0.93, 0.93, 0.93, 0.99], "900 K": [0.93, 0.93, 0.94, 1.0]}, "conductivity_mass_in_electron_masses": {"300 K": [0.84, 0.84, 0.84, 0.86], "600 K": [0.84, 0.85, 0.85, 0.86], "900 K": [0.85, 0.85, 0.85, 0.86]}, "seebeck_mass_in_electron_masses": {"300 K": [0.76, 0.76, 0.76, 0.77], "600 K": [0.76, 0.76, 0.76, 0.78], "900 K": [0.77, 0.77, 0.77, 0.79]}, "overlap_of_these_bands_eV": 1.44}, "ground_state": {"method": "r²SCAN", "program": "dft", "energy_above_hull_meV_per_atom": 27, "magnetic_order": "none"}, "notes_on_the_results": {"notes": ["The undoped crystal's own electrons and holes change the coefficient by 10 μV/K or more up to 10²¹ per cm³ at 300 K, up to 10²¹ at 600 K and up to 10²¹ at 900 K, and the second set's often at heavier doping and lower temperature too. Those values, of which some even have their sign reversed, hang on the overlap, and on giving electrons and holes the same relaxation time. r²SCAN can close a real gap. HSE06 gives these bands no gap.", "The bands have an overlap of 1.44 eV, against an overlap of 1.49 eV without spin–orbit coupling. A narrow gap or an overlap can change much with the method, and these results with it.", "Within 0.3 eV of their bottom, the conduction bands have minima at a point near k = (0.02, 0.01, 0) (one valley). Here k is in the reciprocal axes of the conventional cell. Valleys with a barrier of under 15 meV between them count as one.", "BoltzTraP2 interpolated the bands from 571 k-points that symmetry leaves distinct, and misses further points in and around the overlap by about 2 meV.", "If the real crystal has a gap, even HSE06 may leave it too narrow or closed, since the structure was relaxed without one, which can move the bonds that set it.", "The undoped values hang on the overlap, and the coefficient above all on the assumption that electrons and holes have the same relaxation time. At 300, 600 and 900 K the two sets disagree even in its sign, so the bands alone don't settle it.", "No doping that was calculated gives the coefficient the carriers' own sign, so they have no power factor.", "The remaining notes are on the crystal's structure and ground state.", "The crystal lies 27 meV per atom above another structure of this formula, one built by analogy with a form of TaN, in space group P-62m."]}, "run_times": {"this_property": ["r²SCAN+SOC single point with band energies (4 atoms, 1,568 k-points, bands at 80 k-points): 10 s on 4 vCPUs (AMD EPYC).", "r²SCAN+SOC single point with band energies, 2 runs (4 atoms, 1,568 k-points): 6 s (bands at 274 k-points) and 6 s (bands at 245 k-points) on 16 vCPUs (AMD EPYC).", "BoltzTraP2, band interpolation and Boltzmann transport (4 atoms, 6 bands, 571 irreducible k-points): 16 s on 4 vCPUs (AMD EPYC).", "BoltzTraP2, band interpolation and search for valleys (4 atoms, 6 bands, 571 irreducible k-points): 11 s on 4 vCPUs (AMD EPYC).", "Together these used 5.7 vCPU-minutes."]}}